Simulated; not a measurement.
{"reaction": "[ZnEt2]2 → 2 ZnEt2", "what": "Splitting the dimer of diethylzinc (DEZ), in the gas", "ligands": {"Et": "ethyl"}, "about": "Each species is calculated as one uncharged molecule in vacuum, in its lowest form found, whatever its form in a real solid, liquid or vapour. Molecules are chosen to fill series, and some have never been made.", "series": ["Splitting the dimer of MEt2, in the gas", "Splitting the dimer of ZnEtZ, in the gas", "Splitting the dimer of ZnZ2, in the gas"], "method": {"program": "The DFT code, in Gaussian basis sets, with all electrons and scalar relativity (X2C).", "structures": "Shapes, conformers and spins were searched with the learned potential OrbMol-v2. The lowest few of each spin were then relaxed in PBE0-D3(BJ), which also gave the harmonic vibrations. That used x2c-TZVPPall on C and H, and the energies' basis on other atoms.", "energies": "Single points on those structures, each with a search for lower electronic states, in x2c-TZVPPall (quadruple zeta from K on) with added diffuse functions, and with no counterpoise correction. Open shells are unrestricted, and so is a singlet where that lowers it. Each species has the spin that is lowest in ωB97M-V, which is the main method. ωB97M(2) is a double hybrid.", "CCSD(T)": "On restricted Hartree–Fock orbitals, in x2c-TZVPPall, plus MP2's change on going to x2c-QZVPPall with added diffuse functions. Hf to Hg instead have cc-pwCVTZ-PP and cc-pwCVQZ-PP, with core potentials. The valence is correlated, with any shells just under it, and the rest is frozen. It isn't extrapolated to a complete basis.", "thermal_terms": "An ideal gas at 1 bar, of rigid rotors with PBE0-D3(BJ)'s unscaled harmonic vibrations. The entropy of modes under about 100 cm⁻¹ is damped by Grimme's formula. Only one conformer counts, so entropies and free energies of floppy molecules are rough. All the methods share these terms, and the spin–orbit shift.", "charges_and_bond_orders": "Intrinsic charges and spin populations come from the DFT code's own form of intrinsic atomic orbitals, and bond orders are Wiberg–Mayer indices in similar orbitals.", "spin_orbit_coupling": "Only degenerate radicals' first-order lowering is counted, from their PBE0 orbitals, or for a free atom from the DFT code's built-in PBE atom."}, "check_against_measurements": "This reaction counts as unchecked, as the check had too few cases like it. On 20 measured enthalpies of splitting dimers (halides of Li, Na, K, Al, Ga, In, Sn and Fe, and Al2Me6), ωB97M-V is off by a mean of 5 kJ/mol (3.1%), and passes the marks that were set beforehand.", "check_of_the_search": "Of 139 random reactions that were searched again, with 2.5 times the effort and other random starts, 0 of 263 species and 2 of 32 saddles came out over 4 kJ/mol lower. The largest fall in a barrier was 41 kJ/mol (13%). The reaction enthalpies moved by a mean of 0.1 kJ/mol (0.04%). That leaves out 1 whose repeat hadn't ended.", "products_less_reactants": {"enthalpy_at_298_K_kJ_per_mol": {"ωB97M-V": 24.1, "PBE0-D3(BJ)": 23.9, "r²SCAN-D4": 29.1, "ωB97M(2)": 25.6, "CCSD(T)": 30.6}, "agreement": "The 5 values agree on its sign. They span 7 kJ/mol, or 28% of ωB97M-V's.", "its_parts_kJ_per_mol": {"ωB97M-V electronic energy": 29.0, "spin–orbit shift": 0.0, "PBE0-D3(BJ) zero-point energy": -2.9, "heating to 298 K": -1.9}, "PBE0-D3(BJ)_entropy_at_298_K_J_per_mol_K": 178, "ωB97M-V_Gibbs_energy_at_1_bar_kJ_per_mol": {"298 K": -29, "500 K": -69, "700 K": -108}, "D3(BJ)_dispersion's_part_of_PBE0's_value_kJ_per_mol": 26.6}, "ceilings_on_the_rate": {"method": "A rough ceiling, as no path was searched: the equilibrium constant, times the rate at which the two products would rejoin if every collision of hard spheres 5 Å across did so, and at most kT/h. A barrier to rejoining, a change of spin or the need to line up makes the real rate lower, perhaps by powers of ten. It's the forward rate alone, in the high-pressure limit, so a small molecule at a reactor's pressure can be far slower, and a surface far faster. The rates aren't checked against measurements, and an error of 10 kJ/mol changes one 8-fold at 300 °C. The methods share their entropies, whose error can be tenfold too, and isn't in the spread.", "200 °C": "In every method it's at the cap that kT/h sets, 10^13.0 per s, so the energies don't limit it.", "300 °C": "In every method it's at the cap that kT/h sets, 10^13.1 per s, so the energies don't limit it.", "400 °C": "In every method it's at the cap that kT/h sets, 10^13.1 per s, so the energies don't limit it."}, "species": [{"species": "[ZnEt2]2", "name": "diethylzinc dimer", "formula": "C8H20Zn2", "spin": "singlet", "starts_relaxed": {"by the learned potential": 56, "by DFT, until clearly higher": 3}, "in_PBE0-D3(BJ)": {"bonds_to_the_centre": [{"ligand": "Et", "count": 4, "distances_Å": {"Zn–C": 1.946}, "bond_order": 0.54, "relaxed_force_constant_N_per_m": 211, "ligand's_intrinsic_charge_e": -0.57}], "angles_degrees": {"C–Zn–C": [175]}, "distance_between_the_centres_Å": 3.017, "bond_order_between_the_centres": 0.0, "centre's_charge_e": {"intrinsic": 1.14, "Bader": 0.78}, "dipole_moment_D": 0.22, "highest_filled_level_eV": -6.61, "orbital_gap_eV": 6.06, "zero_point_energy_kJ_per_mol": 678.7, "entropy_at_298_K_J_per_mol_K": 575, "strongest_harmonic_infrared_bands_[cm⁻¹,km/mol]": [[636, 82], [3021, 201], [3028, 86], [3077, 123], [3104, 93]], "atoms_Å": "Zn 0.000 0.000 0.000; C -1.150 2.606 0.876; C -1.030 1.625 -0.288; H -1.680 2.167 1.728; H -0.174 2.931 1.242; H -1.708 3.505 0.598; H -2.027 1.326 -0.629; H -0.569 2.130 -1.145; C 1.351 -2.204 1.492; C 1.079 -1.615 0.110; H 1.875 -1.498 2.141; H 0.424 -2.489 2.000; H 1.968 -3.107 1.440; H 0.591 -2.366 -0.522; H 2.030 -1.390 -0.387; Zn -0.660 -0.034 2.944; C 0.573 2.219 4.366; C 0.890 0.971 3.544; H -0.042 2.928 3.806; H 0.025 1.976 5.280; H 1.479 2.752 4.670; H 1.486 1.245 2.665; H 1.523 0.290 4.123; C -3.488 -0.263 2.113; C -2.214 -1.063 2.374; H -3.798 0.308 2.992; H -3.357 0.453 1.299; H -4.328 -0.909 1.840; H -1.950 -1.649 1.486; H -2.392 -1.806 3.160"}}, {"species": "ZnEt2", "name": "diethylzinc (DEZ)", "formula": "C4H10Zn", "spin": "singlet", "starts_relaxed": {"by the learned potential": 32, "by DFT, until clearly higher": 2}, "in_PBE0-D3(BJ)": {"bonds_to_the_centre": [{"ligand": "Et", "count": 2, "distances_Å": {"Zn–C": 1.941}, "bond_order": 0.54, "relaxed_force_constant_N_per_m": 216, "ligand's_intrinsic_charge_e": -0.57}], "angles_degrees": {"C–Zn–C": [179]}, "centre's_charge_e": {"intrinsic": 1.14, "Bader": 0.8}, "dipole_moment_D": 0.19, "highest_filled_level_eV": -6.54, "orbital_gap_eV": 6.18, "zero_point_energy_kJ_per_mol": 337.9, "entropy_at_298_K_J_per_mol_K": 377, "strongest_harmonic_infrared_bands_[cm⁻¹,km/mol]": [[576, 42], [637, 30], [3025, 164], [3084, 71], [3103, 85]], "atoms_Å": "Zn 0.000 0.000 0.000; C -0.057 -0.096 -2.931; C 0.087 0.854 -1.741; H -0.003 0.433 -3.888; H 0.727 -0.857 -2.943; H -1.013 -0.626 -2.916; H -0.689 1.626 -1.784; H 1.038 1.394 -1.808; C -1.222 -1.904 1.866; C -0.102 -0.873 1.731; H -1.123 -2.713 1.138; H -1.236 -2.369 2.857; H -2.208 -1.458 1.711; H -0.213 -0.099 2.498; H 0.866 -1.345 1.932"}}], "notes_on_the_results": {"remarks": ["The lowest dimer found is a loose pair, with no bonded bridge."]}, "run_times": ["search over shapes, conformers and spins, with the learned potential OrbMol-v2, 2 runs (15 to 30 atoms): 54 to 227 s each on 4 vCPUs (AMD EPYC, Intel Xeon).", "PBE0-D3(BJ) relaxations and vibrations, in the DFT code (30 atoms): 570 s on 16 vCPUs (AMD EPYC).", "single points in four functionals, with PBE0's charges and bond orders, in the DFT code (30 atoms): 186 s on 16 vCPUs (AMD EPYC).", "PBE0-D3(BJ) relaxations and vibrations, in the DFT code (15 atoms): 100 s on 4 vCPUs (AMD EPYC).", "single points in four functionals, with PBE0's charges and bond orders, in the DFT code (15 atoms): 84 s on 4 vCPUs (AMD EPYC).", "CCSD(T) in a triple-zeta basis, and MP2 in a quadruple-zeta one, in the DFT code (30 atoms): 53 s on one H200.", "CCSD(T) in a triple-zeta basis, and MP2 in a quadruple-zeta one, in the DFT code (15 atoms): 62 s on 16 vCPUs (AMD EPYC)."]}